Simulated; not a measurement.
{"formula": "K3NaPt2O6", "space_group": "C2/m", "property": "electric field gradients and quadrupole couplings", "method": {"name": "r²SCAN", "program": "dft", "known_error": "In our tests on 74 crystals, 83 quadrupole couplings of various elements lay typically 10% from the measured ones, and within 25% four times in five, though small ones can be far off."}, "notes": ["The gradients are for atoms at rest. Vzz is the tensor's principal value of largest size. A coupling is the size of eQVzz/h, for the isotope's tabulated quadrupole moment Q (Stone, IAEA, INDC(NDS)-0833, 2021). A site's number counts its element's sites in the structure's order.", "Spin–orbit coupling is left out, which can move the gradients at and beside Pt. In our tests it moved some heavy elements' by next to nothing, and Bi's in Bi₂Se₃ by over half.", "The remaining notes are on the crystal's structure and ground state.", "In our tests on compounds of Rh, Ir, Pd, Pt or Au with oxygen or a halogen, the gap in r²SCAN was typically 30 to 50% narrower than HSE06's, which may itself be too wide."], "values": {"sites": {"K1": {"Vzz_1e21_V_per_m2": -6.49, "asymmetry": 0.04, "isotope": "39K", "quadrupole_coupling_size_MHz": 9.46, "highest_NQR_line_MHz": 4.73}, "K2": {"Vzz_1e21_V_per_m2": -5.78, "asymmetry": 0.13, "isotope": "39K", "quadrupole_coupling_size_MHz": 8.42, "highest_NQR_line_MHz": 4.22}, "Na": {"Vzz_1e21_V_per_m2": 1.67, "asymmetry": 0.1, "Vzz_axis": "at 64° to its shortest bond (to O)", "isotope": "23Na", "quadrupole_coupling_size_MHz": 4.2, "highest_NQR_line_MHz": 2.1}, "Pt": {"Vzz_1e21_V_per_m2": null}, "O1": {"Vzz_1e21_V_per_m2": -14.8, "asymmetry": 0.6, "isotope": "17O", "quadrupole_coupling_size_MHz": 9.14, "highest_NQR_line_MHz": 2.58}, "O2": {"Vzz_1e21_V_per_m2": -14.8, "asymmetry": 0.58, "isotope": "17O", "quadrupole_coupling_size_MHz": 9.13, "highest_NQR_line_MHz": 2.59}}}, "structure": {"cell": {"a": 5.593, "b": 9.688, "c": 6.127, "beta": 107.83}, "sites": [["K", "2a", 0, 0, 0], ["K", "4g", 0, 0.3412, 0], ["Na", "2d", 0, 0.5, 0.5], ["Pt", "4h", 0, 0.1668, 0.5], ["O", "4i", 0.2001, 0, 0.6765], ["O", "8j", 0.2404, 0.3198, 0.6792]], "relaxed_in": "r²SCAN", "starting_structure": "a calculated one from the Open Quantum Materials Database"}, "ground_state": {"method": "r²SCAN", "program": "dft", "energy_above_hull_meV_per_atom": 15, "magnetic_order": "none"}, "notes_on_the_results": {"notes": ["In 10²¹ V/m², Vzz comes out as −0.3 (asymmetry 0.73) at Pt. That isn't given as a value, since it's what is left of large parts that cancel, on which our codes have disagreed."]}, "run_times": {"this_property": ["r²SCAN single point with electric field gradients (12 atoms, 240 k-points): 26 s on 4 vCPUs (Intel Xeon)."]}}